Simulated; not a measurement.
{"title": "Re dissolved in Mo₂C", "series": ["Guests in Mo₂C, between the sites", "Guests in Mo₂C, on the Mo site", "Re in conducting carbides, between the sites", "Re in conducting carbides, on a metal's site"], "method": "Plane-wave PAW DFT in our DFT code, in a neutral periodic cell of the ideal crystal, of fixed size, at 0 K, with no zero-point energy or spin–orbit coupling. The learned potential PET-OMat-S 1.0 proposed starting structures, and gives none of the values. r²SCAN relaxed them with quicker settings: a 2×2×2 k-mesh, a smearing of 0.2 eV, coarser grids, larger cores for a host's late metals, and plane waves that fade out around 390 eV. r²SCAN's energies are single points at those structures, on a 6×6×5 mesh (interpolated from a coarser one) with that cutoff at 450 eV and a search for lower electronic and magnetic states, and are extrapolated from a smearing of 0.1 eV to none. PBEsol, RPBE and optB86b-vdW gave single points on the coarse mesh, with spin only where r²SCAN has moments and with those structures stretched to each one's own lattice, and take r²SCAN's correction for the mesh.", "definitions": "A solution energy is that of putting one guest atom in the crystal, and is positive where that costs energy. The guest comes from hexagonal close-packed Re. A removed host atom goes to a reservoir at either of two limits. Each is where the host meets that pure element (body-centred cubic Mo; diamond) or, if that comes first, where the other element's vacancies cost nothing. Each method has its own limits, which are named as in r²SCAN. These are outer bounds, which ignore antisites, the host's other compounds and any that the guest would form. A relaxation volume is by how much the defect would swell the crystal at a fixed shape (which the bulk modulus also assumes), from the cell's pressure. The strain energy is roughly what that swelling would take off the solution energy, and hasn't been taken off. A route's highest saddle includes the making of any vacancy, and so is its activation energy in equilibrium, along its easiest direction. Routes and sites that aren't listed aren't compared, and may be lower.", "known_errors": "These solution energies haven't been checked against measurements. Interstitials' barriers in compounds haven't been checked against measurements. In compounds, activation energies were on average 51% off the measured ones, and 9 of 10 were too high. That misses our mark for the values. In tests, a final mesh 1.6 times as dense moved 9 solution energies by 0.03 eV on average (0.9% of their size, and 0.06 eV at most). Cells of twice the size moved 15 solution energies by 0.05 eV on average (1.4% of their size, and 0.19 eV at most). VASP in our DFT code's place moved 9 solution energies by 0.01 eV on average (0.3% of their size, and 0.03 eV at most).", "host": {"name": "Mo₂C", "structure": "anti-α-PbO₂ type", "space_group": "Pbcn (60)", "r²SCAN lattice constants, Å": [4.725, 6.052, 5.209], "r²SCAN bulk modulus, GPa": 308, "supercell": "144 sites, at least 12.05 Å from their images", "formation energy, eV per atom": {"r²SCAN": -0.17, "PBEsol": -0.2, "RPBE": -0.18, "optB86b-vdW": -0.19}, "r²SCAN mean Bader charges, e": {"Mo": 0.8, "C": -1.61}, "r²SCAN chemical potentials, in eV from the pure elements'": {"Mo-rich": {"Mo": 0.0, "C": -0.51}, "C-rich": {"Mo": -0.25, "C": 0.0}}}, "sites": {"on the Mo site": {"solution energy, eV": {"against pure Mo": {"r²SCAN": 0.54, "PBEsol": 0.55, "RPBE": 0.55, "optB86b-vdW": 0.55}, "Mo-rich": {"r²SCAN": 0.54, "PBEsol": 0.55, "RPBE": 0.55, "optB86b-vdW": 0.55}, "C-rich": {"r²SCAN": 0.29, "PBEsol": 0.24, "RPBE": 0.27, "optB86b-vdW": 0.27}}, "agreement": "r²SCAN, PBEsol, RPBE and optB86b-vdW put its value against pure Mo from 0.54 to 0.55 eV, a spread of 2% of r²SCAN's value.", "in r²SCAN": {"guest's nearest atoms' distances, Å": {"C": [2.08, 2.09, 2.09]}, "guest's Bader charge, e": 0.34, "guest's Bader volume, Å³": 15.9, "guest's moment, μB": 0.0, "relaxation volume, Å³": -1.1, "those distances in the perfect crystal, Å": {"C": [2.1, 2.1, 2.13]}, "guest's distance from the site, Å": 0.03, "largest move of a host atom, Å": 0.03, "strain energy of the fixed cell, eV": 0.0, "atoms around the guest (x y z from it, Å)": "C -1.18 0.01 1.71; C -1.18 1.48 -0.87; C 1.16 -1.51 -0.86; Mo 2.34 1.49 0.84; Mo 2.33 0.02 -1.76; Mo -2.34 -1.53 0.84; Mo 2.37 -1.52 0.85; Mo -2.39 1.49 0.84; Mo -2.38 0.00 -1.76; Mo 0.03 1.49 -2.58; Mo -0.03 -1.52 -2.59; Mo -0.04 -3.00 0.02; Mo 0.02 1.49 2.61; Mo -0.02 -1.52 2.61; Mo -0.02 3.03 0.01"}}, "added, as an interstitial": {"solution energy, eV": {"r²SCAN": 6.11, "PBEsol": 6.14, "RPBE": 6.05, "optB86b-vdW": 5.95}, "agreement": "r²SCAN, PBEsol, RPBE and optB86b-vdW put it from 5.95 to 6.14 eV, a spread of 3% of r²SCAN's value.", "in r²SCAN": {"form": "The guest is on a site of Mo, 0.52 Å from its centre. Empty or shared site: Mo (3.3 Å from the guest). An atom of Mo (2.4 Å from the guest) lies off the sites, 2.23 Å from an atom of C. An atom of Mo (3.9 Å from the guest) lies off the sites, 2.23 Å from an atom of C.", "guest's nearest atoms' distances, Å": {"C": [2.0, 2.15, 2.18], "Mo": [2.39]}, "guest's Bader charge, e": 0.26, "guest's Bader volume, Å³": 14.8, "guest's moment, μB": 0.0, "relaxation volume, Å³": 15.8, "atoms around the guest (x y z from it, Å)": "C 1.03 1.63 -0.54; C -1.51 -1.47 -0.42; C 0.73 -0.03 2.06; Mo -1.55 -0.54 1.74; Mo 2.23 0.05 -1.45; Mo -0.24 -1.49 -2.23; Mo -0.27 1.53 -2.23; Mo 2.07 -1.49 1.23; Mo 2.09 1.50 1.27; Mo -2.61 0.03 -1.32; Mo -0.29 -2.95 0.44; Mo -0.25 3.07 0.41; C 0.94 0.03 -3.11; Mo -0.30 1.55 3.04; Mo -2.75 1.69 1.32", "strain energy of the fixed cell, eV": 0.13}}}, "compared": {"Mo-rich": {"lowest of these sites": {"r²SCAN": "Mo site", "PBEsol": "Mo site", "RPBE": "Mo site", "optB86b-vdW": "Mo site"}, "each route's highest saddle over the guest on its lowest site, eV": {"as an interstitial": {"r²SCAN": 6.21, "PBEsol": 6.32, "RPBE": 6.08, "optB86b-vdW": 6.07}, "by Mo vacancies": {"r²SCAN": 5.06, "PBEsol": 5.6, "RPBE": 4.96, "optB86b-vdW": 5.32}}, "lowest of these routes": {"r²SCAN": "by Mo vacancies", "PBEsol": "by Mo vacancies", "RPBE": "by Mo vacancies", "optB86b-vdW": "by Mo vacancies"}}, "C-rich": {"lowest of these sites": {"r²SCAN": "Mo site", "PBEsol": "Mo site", "RPBE": "Mo site", "optB86b-vdW": "Mo site"}, "each route's highest saddle over the guest on its lowest site, eV": {"as an interstitial": {"r²SCAN": 6.47, "PBEsol": 6.62, "RPBE": 6.36, "optB86b-vdW": 6.35}, "by Mo vacancies": {"r²SCAN": 4.8, "PBEsol": 5.3, "RPBE": 4.68, "optB86b-vdW": 5.04}}, "lowest of these routes": {"r²SCAN": "by Mo vacancies", "PBEsol": "by Mo vacancies", "RPBE": "by Mo vacancies", "optB86b-vdW": "by Mo vacancies"}}}, "run_times": ["r²SCAN relaxation of the perfect supercell, in our DFT code (144 atoms): 133 s on 16 vCPUs (AMD EPYC).", "r²SCAN single points at the full cutoff, on the fine mesh with a search for lower electronic states, and on the coarse mesh, in our DFT code (144 atoms): 696 s on 32 vCPUs (AMD EPYC).", "single points in PBEsol, RPBE, optB86b-vdW, in our DFT code (144 atoms): 395 s on 8 vCPUs (AMD EPYC).", "relaxations of a reference crystal or molecule in each functional, in our DFT code, 8 runs (1 to 12 atoms): 5 to 66 s each on 8 vCPUs (AMD EPYC, Intel Xeon).", "a search for single sites' forms with the learned potential PET-OMat-S 1.0, which only proposes structures (144 atoms): 46 s on 4 vCPUs (Intel Xeon).", "r²SCAN relaxations of one site, in our DFT code (144 atoms): 410 s on 8 vCPUs (AMD EPYC 9755).", "r²SCAN single points at the full cutoff, on the fine mesh with a search for lower electronic states, and on the coarse mesh, in our DFT code, 8 runs (144 to 145 atoms): 41 to 49 s each on one H100.", "single points in PBEsol, RPBE, optB86b-vdW, in our DFT code, 2 runs (144 to 145 atoms): 12 to 45 s each on one H100.", "a search for forms and paths with the learned potential PET-OMat-S 1.0, which only proposes structures (145 atoms): 1,341 s on 8 vCPUs (Intel Xeon).", "a stretch of the search for the lowest path, which is many r²SCAN relaxations and elastic bands, in our DFT code (145 atoms): 985 s on one H100."]}